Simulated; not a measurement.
{"formula": "Ta3Al2C", "space_group": "P4_132", "property": "phonon spectrum", "method": {"name": "harmonic phonons by finite displacements in r²SCAN", "program": "The DFT code for the forces and phonopy 4.13 for the interpolation, with our own scripts for the force constants and sums", "known_error": "In our tests on crystals that r²SCAN makes metals without moments, the entropy at 298 K was typically 2% from the measured one and at worst 13% too low (13 crystals), the highest optical frequency at Γ, without any longitudinal shift, typically 4% and at worst 14% (14), and the zone's boundary wasn't tested."}, "notes": ["The force constants are from frozen waves at 4 distinct wavevectors, on a superlattice that is at least 14 Å across.", "The electrons are smeared by 0.15 eV, which weakens any anomaly that comes from the Fermi surface.", "The sums over the modes are given whether or not the crystal survives to each temperature, and leave out anharmonicity, thermal expansion and the electrons' part.", "The k-points can move a metal's low modes far: in our tests a denser mesh raised one by half in one metal, and made a large imaginary one real in another.", "An instability that the Fermi surface causes between the calculated wavevectors could be missed, as could a weak one to a uniform strain.", "The Debye temperature is that of a Debye spectrum with the same mean frequency, and can lie far from the usual one, which rests on the sound waves.", "The dispersion's lines are in the reciprocal axes of the conventional cell, and run from Γ up to the wave that doubles the primitive cell. A point with * is interpolated, which is least sure for the lowest branches, and can make a real mode imaginary.", "The values leave out spin–orbit coupling."], "structure": {"cell": {"a": 7.059}, "sites": [["Ta", "12d", 0.125, 0.2049, 0.4549], ["Al", "8c", 0.0704, 0.0704, 0.0704], ["C", "4a", 0.375, 0.375, 0.375]], "relaxed_in": "r²SCAN", "starting_structure": "a calculated one from the Materials Project"}, "values": {"has_imaginary_modes": false, "highest_frequency_cm-1": 712, "optical_frequencies_at_gamma_cm-1": [109, 113, 113, 113, 124, 124, 124, 128, 128, 132, 132, 132, 135, 135, 140, 140, 140, 147, 147, 153, 153, 153, 156, 165, 165, 165, 172, 172, 172, 172, 195, 195, 195, 213, 213, 217, 217, 217, 273, 273, 273, 294, 294, 294, 295, 306, 321, 321, 321, 349, 349, 349, 384, 384, 384, 389, 389, 575, 575, 575, 597, 597, 598, 598, 598, 649, 707, 707, 707], "frequencies_at_zone_boundary_cm-1": {"X": [77, 77, 79, 79, 110, 110, 113, 113, 121, 121, 123, 123, 131, 131, 133, 133, 136, 136, 143, 143, 146, 146, 149, 149, 155, 155, 164, 164, 168, 168, 173, 173, 175, 175, 202, 202, 215, 215, 216, 216, 237, 237, 283, 283, 289, 289, 295, 295, 308, 308, 328, 328, 340, 340, 373, 373, 386, 386, 387, 387, 574, 574, 587, 587, 587, 587, 598, 598, 676, 676, 712, 712], "M": [87, 87, 90, 90, 102, 102, 113, 113, 116, 116, 125, 125, 127, 127, 130, 130, 132, 132, 143, 143, 152, 152, 153, 153, 159, 159, 167, 167, 168, 168, 168, 168, 178, 178, 202, 202, 215, 215, 216, 216, 241, 241, 274, 274, 291, 291, 295, 295, 308, 308, 320, 320, 351, 351, 373, 373, 383, 383, 386, 386, 576, 576, 579, 579, 591, 591, 595, 595, 688, 688, 704, 704], "R": [96, 96, 96, 96, 102, 102, 102, 102, 115, 115, 115, 115, 125, 125, 125, 125, 145, 145, 145, 145, 160, 160, 160, 160, 162, 162, 162, 162, 167, 167, 167, 167, 193, 193, 193, 193, 216, 216, 216, 216, 253, 253, 253, 253, 293, 293, 293, 293, 313, 313, 313, 313, 366, 366, 366, 366, 383, 383, 383, 383, 584, 584, 584, 584, 585, 585, 585, 585, 699, 699, 699, 699]}, "dispersion_cm-1": {"(ζ, 0, 0)": {"ζ = 0": [0, 0, 0, 109, 113, 113, 113, 124, 124, 124, 128, 128, 131, 131, 131, 135, 135, 140, 140, 140, 147, 147, 153, 153, 153, 156, 165, 165, 165, 171, 172, 172, 172, 195, 195, 195, 213, 213, 217, 217, 217, 273, 273, 273, 294, 294, 294, 295, 306, 321, 321, 321, 349, 349, 349, 384, 384, 384, 389, 389, 575, 575, 575, 597, 597, 598, 598, 598, 649, 707, 707, 707], "ζ = 1/4*": [41, 42, 63, 103, 107, 112, 115, 120, 123, 124, 124, 124, 130, 130, 133, 134, 136, 138, 141, 142, 149, 150, 150, 151, 151, 160, 160, 166, 166, 167, 169, 173, 175, 183, 198, 202, 213, 214, 216, 217, 222, 257, 276, 284, 291, 293, 295, 295, 306, 313, 323, 331, 335, 346, 362, 381, 384, 385, 388, 389, 574, 574, 580, 590, 593, 593, 598, 599, 657, 694, 709, 712], "ζ = 1/2": [77, 77, 79, 79, 110, 110, 113, 113, 121, 121, 123, 123, 131, 131, 133, 133, 136, 136, 143, 143, 146, 146, 149, 149, 155, 155, 164, 164, 168, 168, 173, 173, 175, 175, 202, 202, 215, 215, 216, 216, 237, 237, 283, 283, 289, 289, 295, 295, 308, 308, 328, 328, 340, 340, 373, 373, 386, 386, 387, 387, 574, 574, 587, 587, 587, 587, 598, 598, 676, 676, 712, 712]}, "(ζ, ζ, 0)": {"ζ = 0": [0, 0, 0, 109, 113, 113, 113, 124, 124, 124, 128, 128, 131, 131, 131, 135, 135, 140, 140, 140, 147, 147, 153, 153, 153, 156, 165, 165, 165, 171, 172, 172, 172, 195, 195, 195, 213, 213, 217, 217, 217, 273, 273, 273, 294, 294, 294, 295, 306, 321, 321, 321, 349, 349, 349, 384, 384, 384, 389, 389, 575, 575, 575, 597, 597, 598, 598, 598, 649, 707, 707, 707], "ζ = 1/4*": [51, 57, 87, 102, 106, 110, 111, 118, 119, 121, 123, 124, 128, 129, 133, 133, 135, 138, 140, 142, 148, 149, 151, 153, 155, 160, 161, 167, 167, 167, 169, 171, 176, 181, 198, 204, 214, 215, 216, 217, 227, 252, 274, 286, 287, 292, 295, 295, 306, 312, 321, 329, 337, 349, 365, 380, 383, 385, 387, 388, 572, 578, 580, 587, 589, 594, 595, 599, 665, 694, 706, 712], "ζ = 1/2": [87, 87, 90, 90, 102, 102, 113, 113, 116, 116, 125, 125, 127, 127, 130, 130, 132, 132, 143, 143, 152, 152, 153, 153, 159, 159, 167, 167, 168, 168, 168, 168, 178, 178, 202, 202, 215, 215, 216, 216, 241, 241, 274, 274, 291, 291, 295, 295, 308, 308, 320, 320, 351, 351, 373, 373, 383, 383, 386, 386, 576, 576, 579, 579, 591, 591, 595, 595, 688, 688, 704, 704]}, "(ζ, ζ, ζ)": {"ζ = 0": [0, 0, 0, 109, 113, 113, 113, 124, 124, 124, 128, 128, 131, 131, 131, 135, 135, 140, 140, 140, 147, 147, 153, 153, 153, 156, 165, 165, 165, 171, 172, 172, 172, 195, 195, 195, 213, 213, 217, 217, 217, 273, 273, 273, 294, 294, 294, 295, 306, 321, 321, 321, 349, 349, 349, 384, 384, 384, 389, 389, 575, 575, 575, 597, 597, 598, 598, 598, 649, 707, 707, 707], "ζ = 1/4*": [63, 64, 101, 103, 104, 107, 107, 115, 116, 120, 121, 124, 125, 129, 130, 133, 136, 136, 139, 144, 149, 151, 152, 155, 158, 161, 161, 165, 167, 168, 169, 174, 175, 181, 199, 204, 214, 214, 215, 217, 231, 250, 270, 281, 289, 292, 295, 295, 307, 311, 319, 325, 343, 353, 367, 379, 383, 385, 386, 387, 573, 578, 581, 584, 590, 590, 593, 598, 671, 694, 704, 711], "ζ = 1/2": [96, 96, 96, 96, 102, 102, 102, 102, 115, 115, 115, 115, 125, 125, 125, 125, 145, 145, 145, 145, 160, 160, 160, 160, 162, 162, 162, 162, 167, 167, 167, 167, 193, 193, 193, 193, 216, 216, 216, 216, 253, 253, 253, 253, 293, 293, 293, 293, 313, 313, 313, 313, 366, 366, 366, 366, 383, 383, 383, 383, 584, 584, 584, 584, 585, 585, 585, 585, 699, 699, 699, 699]}}, "density_of_states": {"bin_width_cm-1": 40, "percent_of_modes": [0, 2, 11, 23, 12, 9, 4, 10, 5, 8, 0, 0, 0, 0, 11, 0, 1, 5]}, "mean_frequency_cm-1": 275, "mean_frequency_by_element_cm-1": {"Ta": 145, "Al": 301, "C": 610}, "debye_temperature_of_the_mean_frequency_K": 527, "widest_gap_cm-1": 183, "branch_groups": [{"branches": 36, "range_cm-1": [0, 204], "kinetic_energy_percent": {"Ta": 97}}, {"branches": 12, "range_cm-1": [213, 295], "kinetic_energy_percent": {"Al": 95}}, {"branches": 12, "range_cm-1": [306, 389], "kinetic_energy_percent": {"Al": 99}}, {"branches": 8, "range_cm-1": [572, 600], "kinetic_energy_percent": {"C": 97}}, {"branches": 4, "range_cm-1": [649, 712], "kinetic_energy_percent": {"C": 98}}], "zero_point_energy_meV_per_atom": 51.1, "vibrational_free_energy_meV_per_atom": {"50 K": 51, "100 K": 49, "200 K": 36, "298 K": 14, "600 K": -91, "1000 K": -288}, "vibrational_entropy_J_per_K_mol_atoms": {"50 K": 1.6, "100 K": 6.9, "200 K": 17.2, "298 K": 25.0, "600 K": 40.8, "1000 K": 53.1}, "isochoric_heat_capacity_J_per_K_mol_atoms": {"50 K": 4.3, "100 K": 11.3, "200 K": 18.1, "298 K": 21.0, "600 K": 23.8, "1000 K": 24.5}, "isochoric_specific_heat_at_298_K_J_per_g_K": 0.207, "mean_on_site_force_constant_N_per_m": {"Ta": 258, "Al": 151, "C": 269}, "rms_displacement_along_one_axis_at_298_K_Å": {"Ta": 0.052, "Al": 0.066, "C": 0.062}, "rms_displacement_along_one_axis_at_0_K_Å": {"Ta": 0.027, "Al": 0.047, "C": 0.05}}, "ground_state": {"method": "r²SCAN", "program": "dft", "energy_above_hull_meV_per_atom": 0, "magnetic_order": "none"}, "notes_on_the_results": {"notes": ["The zone's boundary is listed only where a wave doubles the cell. The softest mode there has 92% of its kinetic energy on Ta, and moves the atoms mostly across the wavevector. Ta moves furthest."]}, "run_times": {"this_property": ["r²SCAN single point (24 atoms, 256 k-points): 46 s on 4 vCPUs (AMD EPYC).", "r²SCAN single point, 30 runs: from 48 s (24 atoms, 256 k-points) to 3.4 min (48 atoms, 128 k-points) on 16 vCPUs (AMD EPYC), summing to 58 min.", "phonopy, phonon spectrum and thermal properties from given force constants (24 atoms): 1 s on 4 vCPUs (Intel Xeon).", "phonopy, phonon density of states from given force constants (24 atoms): 1 s on 4 vCPUs (Intel Xeon).", "phonopy, phonon dispersion from given force constants (24 atoms): 1 s on 4 vCPUs (Intel Xeon).", "Together these used 16 vCPU-hours."]}}